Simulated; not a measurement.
{"formula": "Pd6AuZn", "space_group": "C2/m", "property": "orbital make-up of the electronic states", "method": {"name": "r²SCAN, with Löwdin's projections of the states", "program": "our DFT code", "known_error": "In our tests on 61 crystals, our DFT code and VASP agreed within 0.05 eV on a centre and 1 point on a share nine times in ten, but another choice of orbitals often changes a share by 10 to 60% of itself, and typically moves a centre by 0.1 eV, or by 0.3 for an early metal's d and 0.7 for a metal's p."}, "notes": ["Our DFT code projects the states on free atoms' orbitals, made orthogonal by Löwdin's method, and our own script averages over energy, so counts and shares are approximate.", "A shell's centre is the mean energy of the middle 80% of its filled states, over all its element's atoms, and its marks are the means around their 10% and 90% points. Its count includes its share of the bonds, so a formally empty shell has one too.", "In our tests against measurement (in arXiv:1505.05245 and arXiv:2007.11150), r²SCAN put the d states of Zn and Cd 1.6 to 3.2 eV too high.", "Energies are from the Fermi level, and states are counted down to −12 eV, or −17 for Zn 3d. A shell may have gaps between its marks, so its centre is a mean and needn't be a level. Weight in a distant band can pull a mark far out, and the centre too.", "Densities of states are of both spins, and are converged to about 5%, except beside narrow peaks and in dips. Those at the Fermi level are averaged over about 0.1 eV, so beside a steep edge they take in its tail.", "The rest of the states lies in shells that aren't named, such as most elements' outer s, or in no orbital, as between the atoms. Most metals' empty p shells aren't projected on, so their neighbours' counts and shares take in part of that weight.", "These states are calculated without spin–orbit coupling, which would split Au 5d."], "structure": {"cell": {"a": 8.877, "b": 3.881, "c": 7.764, "beta": 115.89}, "sites": [["Pd", "4i", 0.2474, 0, 0.8685], ["Pd", "4i", 0.2495, 0, 0.3786], ["Pd", "4i", 0.4991, 0, 0.2598], ["Au", "2a", 0, 0, 0], ["Zn", "2c", 0, 0, 0.5]], "relaxed_in": "r²SCAN", "starting_structure": "a calculated one from the Alexandria database"}, "values": {"filled_shells": {"Pd 4d": {"electrons_per_atom": 9.4, "centre_eV": -2.39, "lower_mark_eV": -4.6, "upper_mark_eV": -0.5}, "Au 5d": {"electrons_per_atom": 9.7, "centre_eV": -4.05, "lower_mark_eV": -5.3, "upper_mark_eV": -1.3}, "Zn 3d": {"electrons_per_atom": 10.0, "centre_eV": -6.9, "lower_mark_eV": -7.0, "upper_mark_eV": -6.3}}, "states_at_the_fermi_level_per_eV_per_atom": 0.93, "mean_states_per_eV_per_atom_in_ranges_from_the_fermi_level": {"−1.5 to 0 eV": 1.71, "−0.3 to 0 eV": 1.5, "0 to 0.3 eV": 0.54, "0 to 1.5 eV": 0.34}, "shares_at_the_fermi_level_percent": {"Pd 4d": 89, "Au 5d": 4, "the rest": 7}, "states_at_the_fermi_level_per_eV_per_atom_of_its_element": {"Pd 4d": 1.11, "Au 5d": 0.26, "Zn 3d": 0.006}}, "ground_state": {"method": "r²SCAN", "program": "our DFT code", "energy_above_hull_meV_per_atom": 2, "magnetic_order": "none"}, "notes_on_the_results": {"notes": ["Within 1.5 eV of the Fermi level the density of states, per eV and atom and averaged over about 0.1 eV, is highest (2.17) at −1.35 eV. Within 1.5 eV of the Fermi level it is lowest (0.25) at the upper end of that range."]}, "run_times": {"this_property": ["Our DFT code, r²SCAN single point with density of states (8 atoms, 11×11×11 k-mesh, 19×19×19 k-mesh for the density of states): 93 s on 16 vCPUs (AMD EPYC)."]}}